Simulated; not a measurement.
{"formula": "Dy2AlGe2", "space_group": "P4/mbm", "property": "Bader charges", "method": {"name": "r²SCAN, with Bader's analysis of the density", "program": "our DFT code", "known_error": "In our tests on ten compounds of lanthanides with 4f in the core, our DFT code's charge on the lanthanide was 0.03 to 0.08 e higher than VASP's, and no other element's differed by more."}, "notes": ["A Bader charge is not an oxidation state: in a salt it's usually smaller, and in an alloy it also counts how the atoms share the space.", "Our own script averages the atoms' charges, and gives any maximum of the density on a bond between two like atoms of a non-metal or metalloid to those atoms.", "Electrons between the atoms, as in an electride, count as an atom's unless the density has a maximum there.", "The remaining notes are on the crystal's structure and ground state.", "Dy is calculated as trivalent, with its 4f electrons held in the core, so their moment and levels are left out. Its PAW file is pslibrary's, regenerated with an added f projector that was set by agreement with VASP."], "structure": {"cell": {"a": 6.943, "c": 4.319}, "sites": [["Dy", "4g", 0.1768, 0.6768, 0], ["Al", "2b", 0, 0, 0.5], ["Ge", "4h", 0.371, 0.871, 0.5]], "relaxed_in": "r²SCAN", "starting_structure": "a measured one from the Crystallography Open Database"}, "values": {"mean_charges_e": {"Dy": 1.39, "Al": 0.58, "Ge": -1.68}, "mean_basin_volumes_Å3": {"Dy": 17.6, "Al": 17.2, "Ge": 25.9}}, "ground_state": {"method": "r²SCAN", "program": "our DFT code", "energy_above_hull_meV_per_atom": 18, "magnetic_order_without_4f_moments": "none"}, "run_times": {"this_property": ["Our DFT code, r²SCAN single point with Bader charges (10 atoms, 400 k-points): 30 s on 4 vCPUs (AMD EPYC)."]}}